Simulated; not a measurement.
{"formula": "MgZn7Se8", "space_group": "F-43m", "property": "pair of antisites", "of": {"defect": "Mg and Zn on each other's sites", "charge": 0}, "method": {"name": "r²SCAN supercell, relaxed in a fixed cell", "program": "dft", "known_error": "It wasn't checked against measurement; in seven tests a larger cell changed it by up to 0.34 eV, and may change it by more where the two atoms aren't neighbours or leave their sites."}, "notes": ["Two nearby atoms of unlike elements, from among Mg and Zn, were exchanged in a supercell of 64 atoms that repeats every 11.4 Å, and all atoms were relaxed in the fixed cell.", "Only the neutral defect was calculated, though in a crystal with a gap a charged one may cost less.", "An element's sites are numbered in the order in which the structure lists them.", "The remaining notes are on the crystal's structure and ground state.", "The gap in r²SCAN is typically 20 to 30% too narrow, by our tests."], "values": {"energy_to_exchange_two_nearby_atoms_eV": -0.09}, "structure": {"cell": {"a": 11.402}, "sites": [["Mg", "4a", 0, 0, 0], ["Zn", "4b", 0.5, 0.5, 0.5], ["Zn", "24g", 0, 0.25, 0.25], ["Se", "16e", 0.128, 0.128, 0.128], ["Se", "16e", 0.6251, 0.6251, 0.6251]], "relaxed_in": "r²SCAN", "starting_structure": "an ordered model of a disordered alloy, made by putting other elements into a structure from the Materials Project or the Crystallography Open Database and relaxing it with the learned potential PET-OMat"}, "ground_state": {"method": "r²SCAN", "program": "dft", "energy_above_hull_meV_per_atom": 9, "magnetic_order": "none"}, "notes_on_the_results": {"notes": ["The cheapest pair is Mg–Zn1 (5.70 Å), whose exchange takes −0.09 eV. Since that is below zero, the crystal is lower with some atoms exchanged than in this order.", "The mean distance to the atoms that were nearest to each site goes from 2.53 to 2.45 Å with Zn on Mg's site (4 Se) and from 2.47 to 2.56 Å with Mg on Zn1's site (4 Se).", "The crystal's gap in r²SCAN is 1.95 eV, and the swap leaves no level deep in it, and no free electrons or holes.", "A learned potential (PET-OMat) gave DFT its first guesses, and found no other low minimum by pushing the atoms around this pair, leaving aside any in which it goes back. Also relaxed: Mg–Zn2 (4.03 Å), 0.02 eV higher."]}, "run_times": {"this_property": ["The learned potential PET-OMat, relaxations of a supercell with an antisite pair (64 atoms, 2 defect positions): 23 s on 16 vCPUs (Intel Xeon).", "r²SCAN relaxation in a fixed cell, 3 runs (64 atoms, 4 k-points): from 15 s (3 steps) to 27 s (4 steps) on 16 vCPUs (AMD EPYC), summing to 63 s.", "r²SCAN single point, 6 runs (64 atoms): from 32 s (4 k-points, spin-polarised) to 75 s (3×3×3 k-mesh) on 16 vCPUs (AMD EPYC), summing to 4.2 min.", "r²SCAN single point, 2 runs (16 atoms): 7 s (16 k-points) and 20 s (108 k-points) on 4 vCPUs (AMD EPYC).", "Together these used 92 vCPU-minutes.", "Its runs, timed or not, include those on the perfect crystal."]}}